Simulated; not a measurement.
{"formula": "Sr3Pd3Bi4", "space_group": "I-43d", "property": "relaxed structure and formation energy", "method": {"name": "r²SCAN+rVV10", "program": "dft"}, "notes": ["A learned potential took the relaxation's first steps, and DFT finished it. No distortion of lower symmetry was looked for, except any that an order of spins or orbitals brings, so the crystal may be unstable against one.", "The values with spin–orbit coupling rest on a further run, with no atom moved. All the others leave it out.", "The hull is built from a list of measured and predicted phases of these elements, in the same method. Most of those were relaxed by a learned potential and then loosely by DFT, which in a few left the potential's cell as it was.", "In our tests the cohesive energies of 22 transition metals missed by 0.4 eV per atom on average, and a compound carries its elements' errors in proportion.", "Without spin–orbit coupling, which lowers free atoms of Tl, Pb, Bi and Po, the cohesive energy is too high.", "The states at the Fermi level are averaged over about 0.1 eV.", "The formation energy is relative to fcc Sr (ferromagnetic in r²SCAN+rVV10, unlike the real metal; the moments lower that metal by about 8 meV per Sr atom), fcc Pd (ferromagnetic in r²SCAN+rVV10, unlike the real metal; the moments lower that metal by about 10 meV per Pd atom) and rhombohedral Bi.", "Our list of phases has no other structure of this formula, so none was compared."], "structure": {"cell": {"a": 10.304}, "sites": [["Sr", "12a", 0.375, 0, 0.25], ["Pd", "12b", 0.875, 0, 0.25], ["Bi", "16c", 0.0763, 0.0763, 0.0763]], "relaxed_in": "r²SCAN+rVV10", "before_relaxation": {"source": "a calculated one from the Alexandria database", "space_group": "I-43d", "cell": {"a": 10.439}, "sites": [["Sr", "12a", 0.375, 0, 0.25], ["Pd", "12b", 0.875, 0, 0.25], ["Bi", "16c", 0.0772, 0.0772, 0.0772]]}}, "values": {"formation_energy_eV_per_atom": -0.687, "energy_above_hull_meV_per_atom": 87, "cohesive_energy_eV_per_atom": 3.62, "band_gap_eV": 0.0, "states_at_fermi_level_per_eV_per_atom": 0.72, "unenhanced_sommerfeld_coefficient_mJ_per_K2_per_mol_of_atoms": 1.69, "density_g_per_cm3": 8.61, "volume_Å3_per_atom": 27.35, "magnetic_order": "none", "formation_energy_with_spin_orbit_eV_per_atom": -0.695, "band_gap_with_spin_orbit_eV": 0.0, "states_at_fermi_level_with_spin_orbit_per_eV_per_atom": 0.64, "dimensions_of_bonding": 3, "is_polar": false, "nearest_neighbours_Å": {"Pd–Bi": 2.85, "Sr–Pd": 3.16}, "neighbours": {"Sr": "4 Pd at 3.16 Å and 8 Bi (4 at 3.49 and 4 at 3.65 Å)", "Pd": "4 Bi at 2.85 Å and 4 Sr at 3.16 Å", "Bi": "3 Pd at 2.85 Å and 6 Sr (3 at 3.49 and 3 at 3.65 Å)"}, "shortest_distances_of_other_pairs_Å": {"Bi–Bi": 3.91}, "lowest_mixture_of_other_formulas": [{"formula": "Sr2Pd3Bi4", "space_group": "I4/mmm", "share_of_atoms": 0.471, "formation_energy_eV_per_atom": -0.66, "structure_is_by_analogy": true}, {"formula": "SrPdBi", "space_group": "Pnma", "share_of_atoms": 0.429, "formation_energy_eV_per_atom": -0.833, "structure_is_by_analogy": true}, {"formula": "Sr11Bi10", "space_group": "I4/mmm", "share_of_atoms": 0.1, "formation_energy_eV_per_atom": -1.06, "structure_is_from": "the Materials Project"}], "energy_above_that_mixture_meV_per_atom": 87}, "notes_on_the_results": {"notes": ["No lower state came from starting with parallel or opposed spins."], "on_the_method": {"known_error": "On compounds with a large volume per atom in our tests, it missed measured formation enthalpies by 0.06 eV per atom and volumes by 1.7% on average. Its competing phases and elements may have used any of our builds. Put on one zero, their energies agreed within 0.13 meV per atom in nine of ten, but about one magnetic run in fifty ended in another state."}}, "run_times": {"relaxation_and_ground_state": ["The learned potential PET-MAD, first guess at the structure, which DFT may not use (20 atoms): 12 s on 4 vCPUs (AMD EPYC).", "r²SCAN+rVV10 single point, 2 runs (20 atoms): 25 s (4×4×4 k-mesh, light settings) and 35 s (3×3×3 k-mesh, spin-polarised) on 4 vCPUs (Intel Xeon).", "r²SCAN+rVV10 single point, 9 runs: from 16 s (20 atoms, 4×4×4 k-mesh, spin-polarised, light settings) to 34 s (40 atoms, 32 k-points, spin-polarised, light settings) on 16 vCPUs, summing to 3.6 min.", "r²SCAN+rVV10 relaxation (20 atoms, 5×5×5 k-mesh, 4 steps): 38 s on 16 vCPUs (Intel Xeon).", "r²SCAN+rVV10 single point with band energies, 2 runs (20 atoms, 5×5×5 k-mesh, bands at 29 k-points): 36 to 41 s each on 16 vCPUs (Intel Xeon).", "r²SCAN+rVV10 single point with density of states (20 atoms, 32 k-points, 256-point k-mesh for the density of states): 20 s on 16 vCPUs (Intel Xeon).", "r²SCAN+rVV10+SOC single point with density of states (20 atoms, 32 k-points, 256-point k-mesh for the density of states): 99 s on 16 vCPUs (Intel Xeon).", "Together these used 2.1 vCPU-hours."]}}